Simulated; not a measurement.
{"formula": "YScSb", "space_group": "P4/nmm", "property": "surface energy and work function", "of": {"face": "(0 0 1)", "termination": "Y, with Sb at 0.70 Å beneath it as cut"}, "method": {"name": "r²SCAN on a slab", "program": "dft", "known_error": "In our r²SCAN tests on four faces of Fe and Ni, work functions were 0.25 to 1.0 eV too low, and Fe's mean surface energy matched measurement; other magnets' are untested."}, "notes": ["Those differ slightly, which adds to the error of any difference between the runs, and can by itself fail a check.", "The slab was started in the crystal's magnetic order, and no other was tried at the face.", "The surface stress is rough: in our test on one face of a metal, it went from 0.8 to 1.9 N/m with the mesh and the thickness.", "The cut breaks 21.2 Y–Y (3.93 Å) and 10.6 Y–Sb (3.16 Å) bonds per nm², for the two new faces together.", "The slab is bare and stoichiometric. A learned potential (PET-OMat) chose its cut and starting positions, from which r²SCAN relaxed it. A reconstruction may have been missed, and no other thickness was tried.", "The values leave out spin–orbit coupling."], "caution": "The crystal's structure or ground state is in some doubt; see the notes after the results.", "structure": {"origin_choice": 2, "cell": {"a": 4.34, "c": 8.186}, "sites": [["Y", "2c", 0.25, 0.25, 0.3499], ["Sc", "2a", 0.75, 0.25, 0], ["Sb", "2c", 0.25, 0.25, 0.7356]], "relaxed_in": "r²SCAN", "starting_structure": "a calculated one from the Materials Cloud three-dimensional crystals database, as copied in the data set Massive Atomic Diversity", "slab": {"atoms": 12, "thickness_A": 16.4, "surface_cell": {"a": 4.34, "b": 4.34, "gamma": 90.0}}}, "values": {"surface_energy_J_per_m2": 0.84, "work_function_eV": 2.62, "tensile_surface_stress_averaged_over_directions_N_per_m": 0.4, "outer_atoms_move_out_from_slab_middle_A": {"Y": -0.15}}, "ground_state": {"method": "r²SCAN", "program": "dft", "energy_above_hull_meV_per_atom": 0, "magnetic_order": "ferromagnetic", "kind_of_order_is_decided_in_this_method": false}, "notes_on_the_results": {"notes": ["The remaining notes are on the crystal's structure and ground state.", "Learned potentials relaxed some other structures of this formula and put them higher, and DFT didn't calculate them, so one may still be lower.", "The magnetic order is undecided, since the lowest states are too close to rank with confidence. DFT often gives a metal weak moments that the real one lacks, so this one's may not be real."]}, "run_times": {"this_property": ["The learned potential PET-OMat, first guess at the structure, which DFT may not use (6 atoms): 11 s on 4 vCPUs (AMD EPYC).", "The learned potential PET-OMat, screening and relaxations of candidate slabs, 3 runs (at most 96 atoms): from 26 s (1 face) to 92 s (12 faces) on 16 vCPUs, summing to 2.5 min.", "r²SCAN relaxation in a fixed cell, 4 runs (spin-polarised, cell with vacuum): from 18 s (12 atoms, 81 k-points, 4 steps) to 7.5 min (36 atoms, 27 k-points, 5 steps) on 16 vCPUs (AMD EPYC), summing to 14 min.", "r²SCAN single point, 9 runs (spin-polarised): from 17 s (6 atoms, 1,352 k-points) to 6.7 min (36 atoms, 52 k-points, cell with vacuum) on 16 vCPUs (AMD EPYC), summing to 14 min.", "r²SCAN relaxation in a fixed cell (18 atoms, 45 k-points, spin-polarised, cell with vacuum, 4 steps): 2.8 min on 16 vCPUs (AMD EPYC).", "Together these used 8.9 vCPU-hours.", "These runs were for 5 cuts of its faces together."]}}